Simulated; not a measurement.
{"formula": "SrSb2O6", "space_group": "P6_3/mcm", "property": "Mössbauer parameters", "of": {"nucleus": "121Sb"}, "method": {"name": "r²SCAN", "program": "dft", "known_error": "In our tests its isomer shifts missed 16 measured ones by 0.5 mm/s on average, and its quadrupole couplings missed 83 measured ones of various elements, three of them Sb's, by 10% in the median."}, "notes": ["The parameters are for atoms at rest. Velocities are for the γ ray of 37.13 keV. The coupling is eQVzz, for the ground level's tabulated quadrupole moment Q of −543 mb (Stone, IAEA, INDC(NDS)-0833, 2021).", "The isomer shift is against InSb, from the density at the nucleus by a straight line that is fitted to the measured shifts of 16 sites. In our tests that line put InSb itself at +0.47 mm/s, and not at zero. How well it ranks similar crystals hasn't been tested.", "Spin–orbit coupling is left out, which can move the gradients at and beside Sb. In our tests it moved some heavy elements' by next to nothing, and Bi's in Bi₂Se₃ by over half.", "The remaining notes are on the crystal's structure and ground state.", "The gap in r²SCAN is typically 20 to 30% too narrow, by our tests."], "structure": {"cell": {"a": 5.279, "c": 10.892}, "sites": [["Sr", "2a", 0, 0, 0.25], ["Sb", "4d", "1/3", "2/3", 0], ["O", "12k", 0.3763, 0, 0.1016]], "relaxed_in": "r²SCAN", "starting_structure": "a guess, made by putting other elements into another crystal's structure, and relaxing or resizing it with learned potentials"}, "values": {"sites": {"Sb": {"isomer_shift_mm_per_s": 8.0, "quadrupole_coupling_mm_per_s": -1.73, "Vzz_1e21_V_per_m2": 3.95, "asymmetry": 0, "Vzz_axis": "along c"}}}, "ground_state": {"method": "r²SCAN", "program": "dft", "energy_above_hull_meV_per_atom": 0, "magnetic_order": "none"}, "notes_on_the_results": {"notes": ["By Löwdin's projections, Sb's valence shell holds 0.98 s and 1.76 p electrons, of which the p orbital along the axis of Vzz holds 0.58 electrons, and the two across it 0.59 each on average. These counts move charge from anions to cations, so they compare only between sites with like neighbours, and to about 0.03 electron. In our tests an imbalance of under 0.2 electron followed the gradient poorly. In a few test crystals an s electron was worth about −19 mm/s of shift, and a p electron +1."]}, "run_times": {"this_property": ["r²SCAN single point with electric field gradients (18 atoms, 196 k-points): 11 s on 4 vCPUs (AMD EPYC).", "r²SCAN single point (18 atoms, 196 k-points): 16 s on 4 vCPUs (AMD EPYC).", "Together these used 1.8 vCPU-minutes."]}}